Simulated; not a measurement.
{"formula": "Y2RhGa6", "space_group": "P-3m1", "property": "optical response and colour of a metal", "method": {"name": "r²SCAN", "program": "dft", "known_error": "In our tests on 21 metals, its reflectance near 633 nm missed the measured one by 4 percentage points in the median, but by 19 to 28 in copper, TiN and AuAl₂, and in an earlier test by 38 in VN."}, "notes": ["The spectrum is that of independent particles, without local fields or spin–orbit coupling. The free electrons' damping isn't calculated, but taken as 0.1 eV. The transitions between bands are smeared by 0.1 eV, and their lifetimes, which would smooth peaks and dips, are left out.", "A reflectance is a flat surface's at normal incidence, and the colour is that of its mirror reflection in daylight. They and ε are means over polarisations. The film is free-standing and has that mean ε, and the sunlight is AM1.5G. The sphere is far smaller than the wavelength, and a value for a range is a mean over photon energy.", "The lowest plasmon is taken as the first energy at which ε₁ rises through zero with an ε₂ under 2, or under 5 if that zero is sharp. The strongest peak of energy loss can lie far higher. Over 8 eV ε₁ often grazes zero, so the plasmon can be many eV wide, and another zero could have counted. Its energy hasn't been tested against measurement."], "structure": {"cell": {"a": 5.765, "c": 5.7}, "sites": [["Y", "2d", "1/3", "2/3", 0.1476], ["Rh", "1a", 0, 0, 0], ["Ga", "6i", 0.1752, 0.8248, 0.6791]], "relaxed_in": "r²SCAN", "starting_structure": "a calculated one from the Alexandria database"}, "values": {"unscreened_plasma_energy_of_free_electrons_eV": 4.17, "least_unscreened_plasma_energy_over_polarisations_eV": 4.03, "polarisation_of_plasmon_and_onset": "none, as they are those of the mean ε", "lowest_plasmon_eV": 14.58, "interband_onset_eV": null, "reflectance_percent": {"450 nm": 55, "550 nm": 53, "633 nm": 57, "650 nm": 58}, "permittivity_at_633_nm": {"ε1": -2.9, "ε2": 21}, "interband_ε2": {"0.5 eV": 69, "0.75 eV": 60, "1 eV": 38, "1.25 eV": 33, "1.5 eV": 29, "2 eV": 20, "3 eV": 17, "5 eV": 9.8}, "plasmonic_quality_−ε1/ε2_at_633_nm": 0.14, "colour_CIELAB": {"L*": 79, "a*": 1, "b*": 0, "C*": 1}, "sunlight_absorbed_by_an_opaque_piece_percent": 39, "daylight_through_a_10_nm_film_percent": 21, "width_of_hyperbolic_range_eV": 0.0, "absorption_of_a_small_sphere_in_water_um2_per_um3": {"400 to 700 nm": 13, "700 to 1350 nm": 4.7}, "mean_interband_ε2_from_800_to_2500_nm": 44}, "ground_state": {"method": "r²SCAN", "program": "dft", "energy_above_hull_meV_per_atom": 102, "magnetic_order": "none"}, "notes_on_the_results": {"notes": ["The free electrons' plasma energy is 4.17 eV (4.0 across c and 4.4 along c). The mean ε₁ first rises through zero at 2.16 eV, but with an ε₂ of 19 that is too damped to count as a plasmon. The lowest zero that is sharp, or has little loss, is the plasmon at 14.58 eV.", "The mean ε₂ of the transitions between bands is already over 1 at 0.3 eV, the lowest energy that is looked at, so no onset is given. A clear window, in which it stays under 1 just above the plasmon, is looked for only where the plasmon lies under 5 eV.", "At 633 nm, depending on the polarisation, it reflects 59% across c and 54% along c, a contrast of 5 points.", "The absorption of a small sphere of it in water has no strong, clear peak between 0.5 and 5 eV, but rises to 56 μm² per μm³ by 5 eV. The sphere's plasmon needs ε₁ near −3.5 and a small ε₂.", "From 2.70 eV to 3.49 eV, ε₁ is negative for one polarisation and positive for another, and that is the widest of several such stretches. But to count as hyperbolic it has to be larger in size than ε₂ in both, and no such range is 0.05 eV wide. Within that stretch it comes nearest at 3.12 eV, where ε is −4.6 + 18i across c and 2.7 + 15i along c."]}, "run_times": {"this_property": ["r²SCAN single point with independent-particle optics (9 atoms, 486 k-points, 124 bands, k·p interpolation between the k-points): 1.7 min on 4 vCPUs (AMD EPYC)."]}}